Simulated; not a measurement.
{"formula": "ZrTe3O8", "space_group": "Ia-3", "property": "point defect", "of": {"defect": "O vacancy", "site": ["O", "16c", 0.1667, 0.1667, 0.1667]}, "method": {"name": "r²SCAN supercell at one k-point, searched from several starting structures in PBEsol, corrected for its size, and set against HSE06's band edges", "program": "VASP 6.6.1, with our DFT code for the band edges and the permittivity, and pydefect 0.10.1 for the correction", "known_error": "Seven anion vacancies' levels were 0.6 eV from measured ones on average; formation energies were 0.5 eV off for Schottky and Frenkel pairs, nearly all in halides, and a like calculation of neutral oxygen vacancies was 0.8 eV off."}, "notes": ["The band edges are HSE06's, by our DFT code, 5.1 eV apart. Aligned by the mean electrostatic potential, HSE06's valence-band top lies 0.51 eV below r²SCAN's, and its conduction-band bottom 0.33 eV above r²SCAN's, whose gap is 4.24 eV with the supercell's settings. These values leave out spin–orbit coupling, which narrows the ground state's gap by 0.16 eV. Unless it is said below, a deep level stays put while those edges move, so its depth changes by that edge's shift.", "Only the nearest neighbours are listed, so longer bonds may be left out.", "The remaining notes are on the crystal's structure and ground state.", "The gap in r²SCAN is typically 20 to 30% too narrow, by our tests.", "With spin–orbit coupling a gap in r²SCAN is usually too narrow, so it needn't be nearer the real one than the gap without."], "caution": "Some of these results are doubtful; see the notes after them.", "structure": {"cell": {"a": 11.391}, "sites": [["Zr", "8a", 0, 0, 0], ["Te", "24d", 0.203, 0, 0.25], ["O", "16c", 0.1667, 0.1667, 0.1667], ["O", "48e", 0.0637, 0.1394, 0.5996]], "relaxed_in": "r²SCAN", "starting_structure": "a measured one from the Crystallography Open Database"}, "values": {"stable_charges": null, "transition_levels": null, "formation_energy_with_fermi_level_at_valence_band_top_eV": null, "formation_energy_with_fermi_level_in_mid_gap_eV": null}, "ground_state": {"method": "r²SCAN", "program": "our DFT code", "energy_above_hull_meV_per_atom": 0, "magnetic_order": "none"}, "notes_on_the_results": {"notes": ["By its imaginary polar vibration the perfect crystal would distort at 0 K, and these numbers are for the undistorted form.", "Charges from +2 to −4 were calculated, in a supercell of 48 atoms whose images lie 9.9 Å apart. There, at one mean-value k-point, away from Γ, VASP relaxed 17 defect structures with PBEsol, and then, with r²SCAN, the best at each charge that the defect held. A relaxation stops, often at its first step in the second functional, once it is predicted to gain under 4 meV more in the first or 8 meV in the second, and that gain is counted. One that runs out of steps may have up to 50 meV left. The size correction (after Kumagai and Oba) uses a static permittivity taken as over 200. In our DFT code's perturbation theory with r²SCAN a polar vibration is imaginary, at 74i cm⁻¹, so the crystal has no static permittivity of its own, and that vibration is taken as real and very soft. Of two sites it is on the one that is lowest at a charge of +2, by 0.75 eV in PBEsol. Its other charges were started only there, and on another site its levels may differ.", "The defect's levels aren't settled, since at a charge of −4 the whole cell rearranged. Started from the same rearrangement, the perfect supercell gains nothing that matters in PBEsol, so the rearrangement is the defect's own, and reaches too far for this cell.", "The study goes on without counting those runs of the defect, so none of the numbers below is settled. That leaves no calculated state at a charge of −4, though one there may be stable. It may lie far lower, so any formation energy below may be far too high, and any charge beyond those that were calculated is a guess. As the Fermi level rises through the gap, the defect's charge goes from +2 to 0, then −2, then −3. (+2/0) lies 2.92 eV above the valence-band top and 2.17 eV below the conduction-band bottom. It takes more than one electron at once (negative U), and there the charge +1 lies 0.34 eV higher. (0/−2) lies 3.76 eV above the valence-band top and 1.33 eV below the conduction-band bottom. It takes more than one electron at once (negative U), and there the charge −1 lies 0.34 eV higher. (−2/−3) lies 4.10 eV above the valence-band top and 0.98 eV below the conduction-band bottom.", "At a charge of +2, its 3 nearest Te (at first 2.16 Å away) move about 0.35 Å outwards, and its 3 nearest O (at first 2.61 Å away) move about 0.05 Å inwards. At a charge of 0, its 3 nearest Te (at first 2.16 Å away) move by up to 0.5 Å outwards and 0.8 Å inwards, and its 3 nearest O (at first 2.61 Å away) move by under 0.05 Å on average. At a charge of −2, one Te atom nearby moves 1.2 Å towards the site, and then has 2 O at 1.93 to 2.00 Å. At a charge of −3, with one unpaired electron and 67% of the atoms' spin on one Te and one O, one Te atom nearby moves 1.2 Å towards the site, and then has 2 O at 2.06 to 2.22 Å.", "Formation energy, not settled: 0.48 eV with the Fermi level in mid-gap (−4.60 eV at the valence-band top and −2.40 eV at the conduction-band bottom), under the conditions of growth that favour the defect most, with a chemical potential, counted from the element at 0 K, of −1.63 eV for O, in equilibrium with elemental Te and solid ZrO₂ from the Materials Project. Under the conditions that favour it least, it costs 0.53 eV more. Where the energy is below zero, the defect would form until it had moved the Fermi level.", "At a charge of 0 the defect can capture a hole from the valence-band top, which frees 2.58 eV. Its luminescence isn't settled, since its levels aren't, so these numbers are only for information. The atoms then move, by 6.9 amu^½ Å in mass-weighted distance, and give 1.25 eV to phonons, so the emission peaks at 1.33 eV. Of that relaxation, 0.46 eV is the correction for the cell's size, mostly for the ions' polarisation beyond it. The motion and its forces are only those within the cell. By the forces that set off that motion, the phonons' mean energy is 49 meV, and so the Huang–Rhys factor is 26. That makes the band 0.58 eV wide at half its height in the cold, and 0.68 eV at 300 K. The two states' parabolas cross 0.35 eV up, which is the classical barrier to capture without light. Any error in HSE06's gap passes into these energies. This capture is at the level (+1/0), 2.58 eV above the valence-band top and 2.50 eV below the conduction-band bottom. That isn't among the levels above, since the state at a charge of +1 misses being stable by 0.34 eV where it comes nearest. In that state, with one unpaired electron and 60% of the atoms' spin on one Te, its 3 nearest Te (at first 2.16 Å away) move by up to 0.5 Å outwards and 0.3 Å inwards, and its 3 nearest O (at first 2.61 Å away) move by under 0.05 Å on average.", "At a charge of −4 at least one starting structure didn't settle, or rearranged the whole cell, and is left out. At a charge of −3 the defect has more electrons than its kind usually holds. The extra electrons may be trapped on the host's atoms beside it, and no run shows whether they would be lower if trapped far away.", "These further numbers aren't settled. A state at a charge of −4 isn't counted, since the whole cell rearranged. If it is counted, then by r²SCAN's own states, at +2, +1, 0, −1, −2, −3 and −4, (0/−4) lies 1.56 eV below the conduction-band bottom.", "The remaining notes are on the crystal's structure and ground state.", "The ground state's band edges weren't searched for again with spin–orbit coupling, so its gap with that may be too wide."]}, "run_times": {"this_property": ["Our DFT code, r²SCAN single point (48 atoms, 3×3×3 k-mesh): 28 s on 4 vCPUs (Intel Xeon).", "Our DFT code, HSE06 single point (48 atoms, 2×2×2 k-mesh): 1.9 min on 16 vCPUs (Intel Xeon).", "Our DFT code, r²SCAN single point with band energies (48 atoms, 3×3×3 k-mesh, bands at 4 k-points): 11 s on 16 vCPUs (Intel Xeon).", "Our DFT code, r²SCAN DFPT Γ-point phonons, permittivity and Born charges with their ground state (48 atoms, 3×3×3 k-mesh, further k-points of its own for the field's response): 2.7 min on 16 vCPUs (AMD EPYC).", "pydefect, finite-size charge corrections, 23 runs: 2 to 5 s each on 4 vCPUs, summing to 53 s.", "Its runs, timed or not, include those on the perfect crystal, and any on an element, but not those behind its hull of competing phases."]}}